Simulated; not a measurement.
{"formula": "La8RhIn2", "space_group": "C2/m", "property": "plasma frequency and Fermi velocity", "method": {"name": "r²SCAN", "program": "The DFT code and BoltzTraP2 26.3.1", "known_error": "In our tests on 28 metals, its plasma frequencies missed the measured ones by 13% in the median and were mostly too high, most of all in the magnets Fe and FeSn, at 1.7 and 2.6 times the measured."}, "notes": ["BoltzTraP2 interpolated the bands from 4016 irreducible k-points. The sums over the Fermi surface are at 300 K, without spin–orbit coupling. The plasma frequency is Drude's, unscreened. All electrons are taken to have one mean free path λ, which isn't calculated. Correlations that make electrons heavier are left out."], "structure": {"cell": {"a": 18.748, "b": 5.663, "c": 7.013, "beta": 110.61}, "sites": [["La", "4i", 0.0922, 0, 0.4006], ["La", "4i", 0.1474, 0, 0.9215], ["La", "4i", 0.2884, 0, 0.7591], ["La", "4i", 0.4969, 0, 0.2194], ["Rh", "2a", 0, 0, 0], ["In", "4i", 0.3242, 0, 0.3148]], "relaxed_in": "r²SCAN", "starting_structure": "a calculated one from the Alexandria database"}, "values": {"plasma_frequency_eV": 2.29, "rms_fermi_velocity_1e5_m_per_s": 2.54, "resistivity_times_mean_free_path_1e-16_ohm_m2": 25.5, "lowest_plasma_frequency_eV": 1.81, "highest_plasma_frequency_eV": 2.76, "resistivity_times_mean_free_path_along_best_axis_1e-16_ohm_m2": 18.5, "resistivity_times_mean_free_path_along_worst_axis_1e-16_ohm_m2": 35.8}, "ground_state": {"method": "r²SCAN", "program": "dft", "energy_above_hull_meV_per_atom": 26, "magnetic_order": "none"}, "notes_on_the_results": {"notes": ["The plasma frequency is 2.76 eV at 29° from [101], 2.21 at 22° from [10−1] and 1.81 along b, with a root mean square of 2.29. On their own k-mesh, these sums have 0.99 states per eV and atom at the Fermi level.", "The resistivity times λ is 18.5 × 10⁻¹⁶ Ω m² at 29° from [101], 28.0 at 22° from [10−1] and 35.8 along b, with a harmonic mean of 25.5."]}, "run_times": {"this_property": ["r²SCAN single point with band energies, 11 runs (11 atoms, 144 k-points): from 17 s (bands at 58 k-points) to 98 s (bands at 1,339 k-points) on 16 vCPUs, summing to 9.8 min.", "BoltzTraP2, band interpolation and Boltzmann transport, 4 runs (11 atoms, 7 bands): from 2 s (58 irreducible k-points) to 7 s (1,352 irreducible k-points) on 4 vCPUs (AMD EPYC), summing to 14 s.", "BoltzTraP2, band interpolation and Boltzmann transport (11 atoms, 7 bands, 4,016 irreducible k-points): 30 s on 32 vCPUs (AMD EPYC).", "Together these used 2.9 vCPU-hours."]}}